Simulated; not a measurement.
{"step": "BF3* → BF2* + F*", "face": "Rh(111)", "about": "Part of a network of reactions for the thermal atomic layer deposition of Rh on itself. The slab was cut from the crystal at rev-vdW-DF2's lattice (a = 3.811 Å), and is 6.6 Å thick, with its lowest 50% of atoms held. In rev-vdW-DF2's tests of this slab with Cl, CO and an adatom, a finer k-mesh than the energies' moved an energy of adsorption by up to 0.01 eV (0.6%), a wider cell (where the site was the same) by 0.04 eV (2.1%), and more held layers by 0.06 eV (3.0%), where the percentages are of those energies' mean size. The clean slab has no moment in rev-vdW-DF2, but r²SCAN+rVV10 has a magnetic state that is 3 meV an atom lower, which isn't used.", "method": "Plane-wave PAW DFT in our DFT code. rev-vdW-DF2 made the structures and vibrations, from starts that learned potentials proposed, and r²SCAN+rVV10, optB88-vdW and RPBE are single points on those structures. optB88-vdW is close kin to rev-vdW-DF2, so their agreement shows little, and RPBE has no dispersion, so it binds large fragments too weakly. A star marks what is adsorbed. Each fragment is alone in its cell on a clean face, where a film that grows is crowded and rough. Energies are electronic, with no zero-point energy unless they say so. The slab is Rh64, with its lowest 32 atoms held, in a cell of 1.01 nm² by 22.5 Å, with a dipole correction. Its k-mesh is 2×2 shifted for structures and 3×3 shifted for energies, which are extrapolated from a Gaussian smearing of 0.2 eV. Each energy had a search for lower electronic states. rev-vdW-DF2's also tested for a magnet, and the other methods have spin only where it found one. Wavenumbers are with the slab held still, so by the reduced mass the stretch of a bond to one of its atoms is too low, by up to about half where that atom is much the lighter. Reactants and products are each at their lowest found, and apart, from runs that aren't among those timed here. Free molecules and solids were relaxed in rev-vdW-DF2 too, in cells and meshes of their own, and each method has one cutoff for them and the slab. Atoms count as bonded within 1.22 times the sum of their covalent radii plus 0.1 Å, and hollows of different stacking aren't told apart.", "search": "The learned potential PET-MAD began 18 scans and 40 guesses with the bonds half made, and refined the lowest, which it also tried at 24 other places. Another learned potential climbed from 32 copies of the lowest tops. DFT tried 3 of the lowest paths, and a lower one may exist. Moves between sites and conformers are taken to be faster than the step. One calculator jumped between all these structures, which is the likely cause of any warning on its trajectory's energy.", "known_errors": ["Against 15 barriers of small molecules on Ru, Rh, Ir and NiAl, derived from measurements (three are those of functionals that match molecular beams, one of them RPBE), the mean absolute error was 0.41 eV (46% of the mean size) in rev-vdW-DF2, 0.50 (55%) in r²SCAN+rVV10, 0.35 (39%) in optB88-vdW and 0.16 (18%) in RPBE. On average rev-vdW-DF2 put the 7 from the gas 0.56 eV (77%) too low, the 5 splittings on the surface 0.29 eV (31%) too low and the 3 recombinations 0.28 eV (22%) too high. In rev-vdW-DF2, 29 differences between them of over 0.2 eV (0.87 on average) were 58% off, and 86% had the right sign. So rev-vdW-DF2 missed our pass mark (0.2 eV and 25%, with differences under 50% off and 85% right in sign). RPBE met it. Trends between faces are barely tested. No measured case had a halogen, a precursor or a large ligand, or was on Mo or a silicide.", "A random 162 steps were searched again on PET-MAD alone, about three times as hard and from another seed. In rev-vdW-DF2 its top was over 0.1 eV lower (about 14% of a typical barrier) in 24, and that much higher in 11. Only 10 of the lower ones were converged saddles that lead to the products, and those were at most 0.5 eV lower.", "As a test of the program alone, VASP made r²SCAN+rVV10 single points on the same structures for 1099 steps of smaller fragments without spin. Its barriers differed from our DFT code's by a mean 0.004 eV (0.6% of their mean size), and by at most 0.03."], "outcome": "The top is a saddle that was converged on DFT's forces, with a negative curvature along its mode. DFT relaxations from its two sides gave the structures before and after it. Those could stop at 0.05 eV/Å, so either may be a shelf and no true minimum.", "top_above_the_reactants_eV": {"rev-vdW-DF2": 1.06, "r²SCAN+rVV10": 0.94, "optB88-vdW": 1.07, "RPBE": 1.41, "range": "0.47 eV, 42% of their mean size (0.13 eV without RPBE)"}, "top_above_the_free_molecule_eV": {"rev-vdW-DF2": 0.85, "r²SCAN+rVV10": 0.6, "optB88-vdW": 0.79, "RPBE": 1.53, "range": "0.93 eV, 99% of their mean size (0.25 eV without RPBE)", "signs": "agree"}, "reaction_energy_eV": {"rev-vdW-DF2": 0.94, "r²SCAN+rVV10": 0.79, "optB88-vdW": 0.96, "RPBE": 1.24, "range": "0.45 eV, 46% of their mean size (0.17 eV without RPBE)", "signs": "agree"}, "rates": {"about": "By transition-state theory, at kT/h over the highest in free energy of the top and the two sides, with no tunnelling, diffusion or count of equivalent paths. Where two fragments meet, a constant is per site, and is to be multiplied by both coverages. The adsorbate's atoms vibrate harmonically on a rigid slab, with imaginary modes and those under 50 cm⁻¹ raised to that, which understates the entropy of what is loosely bound.", "°C": [200, 300, 400], "forward": {"rev-vdW-DF2_zero_point_change_to_the_top_eV": -0.07, "rev-vdW-DF2_prefactor_over_the_top_at_300_°C_per_s": "2.5e+11", "log10_rate_constant_per_s": {"rev-vdW-DF2": [0.8, 2.7, 4.0], "r²SCAN+rVV10": [2.1, 3.7, 4.9], "optB88-vdW": [0.7, 2.6, 3.9], "RPBE": [-3.0, -0.5, 1.3], "range": [5.1, 4.2, 3.6], "range_without_RPBE": [1.4, 1.1, 1.0]}}, "backward": {"rev-vdW-DF2_zero_point_change_to_the_top_eV": -0.01, "rev-vdW-DF2_prefactor_over_the_top_at_300_°C_per_s": "1.3e+12", "log10_rate_constant_per_s": {"rev-vdW-DF2": [10.9, 11.2, 11.3], "r²SCAN+rVV10": [10.6, 10.9, 11.1], "optB88-vdW": [11.0, 11.2, 11.4], "RPBE": [10.3, 10.6, 10.9], "range": [0.7, 0.6, 0.5], "range_without_RPBE": [0.4, 0.3, 0.3]}}, "from_the_gas": {"about": "Of an ideal gas that is trapped at every collision, and then either leaves or takes this step, on 15 sites a nm².", "collisions_per_site_and_s_at_10_Pa": [9800.0, 8900.0, 8200.0], "log10_chance_per_collision": {"rev-vdW-DF2": [-12.0, -10.3, -9.1], "r²SCAN+rVV10": [-9.3, -8.1, -7.2], "optB88-vdW": [-11.3, -9.7, -8.6], "RPBE": [-19.2, -16.2, -14.1], "range": [9.9, 8.1, 6.9], "range_without_RPBE": [2.7, 2.2, 1.9]}}}, "in_rev-vdW-DF2": {"apart": {"BF3*": "no bond to the slab", "F*": "F to 3 Rh", "BF2*": "B to 1 Rh"}, "along_the_path": {"before": {"eV_against_the_top_on_the_structures_mesh": -1.05, "parting_B2–F4_Å": 1.32, "bonded": "no bond to the slab"}, "top": {"eV_against_the_top_on_the_structures_mesh": 0.0, "parting_B2–F4_Å": 2.12, "bonded": "B to 1 Rh; F to 2 Rh"}, "after": {"eV_against_the_top_on_the_structures_mesh": -0.12, "parting_B2–F4_Å": 3.34, "bonded": "B to 1 Rh; F to 3 Rh"}}, "at_the_top": {"bonds_to_the_slab_Å": {"B2–Rh(s)": [2.08], "F4–Rh(s)": [2.22, 2.22]}, "own_bonds_Å": {"F1–B2": 1.34, "B2–F3": 1.34}, "bader_charge_e": -0.49, "bader_charges_e": {"F1": -0.83, "B2": 1.81, "F3": -0.83, "F4": -0.63}, "work_function_eV": {"clean": 5.43, "with_it": 5.99}, "d_band_centre_of_the_bonded_atoms_when_clean_eV": -1.77, "largest_move_of_a_slab_atom_Å": 0.06, "wavenumbers_cm-1": "204i 35 72 74 162 219 221 286 427 548 1055 1256", "structure_Å": "F1 0.00 0.00 2.79; B2 -1.14 -0.07 2.10; F3 -2.29 -0.01 2.79; F4 -1.14 -2.16 1.79; Rh(s) -1.14 0.31 0.05; Rh(s) -2.49 -2.04 0.03; Rh(s) 0.21 -2.04 0.03"}}, "notes": ["In RPBE the reactant lies above the free molecule at this structure, so that method's rates here mean little.", "No barrier was sought between the gas and its adsorbed state."], "run_times": ["a search for a fragment's poses with the learned potential PET-MAD (68 atoms): 391 s on 16 vCPUs (Intel Xeon).", "a search for a step's saddles with the learned potential PET-MAD (68 atoms): 447 s on 16 vCPUs (AMD EPYC).", "rev-vdW-DF2 search for a saddle and its ends in our DFT code, with the learned potential PET-MAD choosing the steps (68 atoms): 758 s on 16 vCPUs (Intel Xeon).", "rev-vdW-DF2 relaxation of a slab in our DFT code (64 atoms): 27 s on 16 vCPUs (AMD EPYC).", "rev-vdW-DF2 single point on a slab in our DFT code, with a search for lower electronic states, 3 runs (64 to 68 atoms): 21 to 524 s each on 16 vCPUs (AMD EPYC).", "r²SCAN+rVV10 single point on a slab in our DFT code, with a search for lower electronic states, 2 runs (64 to 68 atoms): 103 to 353 s each on 16 vCPUs (AMD EPYC, Intel Xeon).", "optB88-vdW single point on a slab in our DFT code, with a search for lower electronic states, 2 runs (64 to 68 atoms): 43 to 60 s each on 16 vCPUs (AMD EPYC, Intel Xeon).", "RPBE single point on a slab in our DFT code, with a search for lower electronic states, 2 runs (64 to 68 atoms): 26 to 39 s each on 16 vCPUs (AMD EPYC).", "searches for saddles and their ends with a learned potential, and not DFT (68 atoms): 28 s on one shared H100.", "rev-vdW-DF2 force constants of an adsorbate by finite differences in our DFT code (68 atoms): 472 s on 16 vCPUs (Intel Xeon)."]}